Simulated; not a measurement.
{"title": "HBr turning OH into H₂O, on bare α-Al₂O₃(0001) (after 1 HBr)", "sort": "an anion's removal by an acid", "process": "chemical etching, by neutral molecules or atoms in a vacuum, with no ions, light or solvent", "equation": "*Al + *OH + HBr(g) → *Al–Br + H₂O(g)", "notation": "A star marks an atom that is bound to the rest of the solid, a dot a dangling bond, and (g) one molecule or atom in the gas. A cation is written with every halogen that touches it, shared ones included, and without its other anions, so that isn't its valence.", "surface": "bare α-Al₂O₃(0001). The surface had already been through *Al + *O + HBr(g) → *Al–Br + *O–H. Each earlier step gave the lowest such product that a search found, whatever its barrier.", "molecules": ["HBr, hydrogen bromide"], "series": [{"series": "A molecule parts over two of the surface's atoms (the etchant: HBr; the proton's relay: none; the earlier steps: 1 × HBr on one anion; the atoms to which its halves are drawn: a cation and OH)", "what_changes": "the surface and its site", "here": "bare α-Al₂O₃(0001); Al and OH"}, {"series": "A molecule parts over two of the surface's atoms (the etchant: HX; the proton's relay: none; the surface: bare α-Al₂O₃(0001); the earlier steps: 1 × HX on one O; the atoms to which its halves are drawn: Al and OH)", "what_changes": "the halogen X", "here": "Br"}], "method": {"slab": "The slab was cut from the bulk crystal, with 4 Al–O₃–Al layers, of which the lowest is held. Its back is bare and relaxed. For this record DFT relaxed all but the 35 held atoms of the slab's 142 (Al₅₆HO₈₄Br), in a periodic cell of 12.58 by 12.58 Å at 120° (1.37 nm²) that is 25 Å high. The cell's sides and the held atoms' places were set beforehand, with our DFT code, another plane-wave PAW code.", "dft": "Plane-wave PAW DFT in VASP 6.6.1, with a cutoff of 500 eV, the Γ point alone, Gaussian smearing of 0.01 eV and a dipole correction. Each gas is one molecule in a box, at the same cutoff. The PAW datasets are VASP's Al, Br_GW, H_GW and O_GW_new, whose projectors are applied in real space on slabs. Structures were converged on r²SCAN+rVV10's own forces, to 0.03 eV/Å unless a doubt says otherwise, by our optimiser, in which a learned potential only chooses the next point. Each energy is then a single point from a fresh start, with its total moment held at a whole number. Where a closed shell on a slab had orbitals that polarise easily, or a narrow gap, a start with opposed moments was tried too, and a triplet if that won, if the gap was narrow or, in r²SCAN+rVV10, if one atom had filled and empty levels close together. A molecule with a small gap was tried at other total moments. Other methods began from r²SCAN+rVV10's moments, and on a slab kept an open shell's total. The lowest state is given, and that search can miss a lower one. The values in HSE06-D3(BJ), rev-vdW-DF2 and RPBE are such single points on r²SCAN+rVV10's structures, and not those methods' own minima or saddles. RPBE has no dispersion term, so can put a state that dispersion binds, as it does a large adsorbed molecule, far too high. Short launches in RPBE start each run, seed its spins, and print the charges of r²SCAN+rVV10's orbitals, which they then hold still. Their energies and forces, of which VASP can warn, aren't used. HSE06's exact exchange is on VASP's coarser grid (PRECFOCK = Fast), which by an estimate puts about 1% of such cases off by 0.02 to 0.05 eV, or over 10% of a small value.", "search": "Paths were searched with the potential PET-MAD (PET-MAD-S 1.6, learned from r²SCAN without spin), with D3(BJ) added. From 4 choices of reacting atoms it relaxed 112 poses with the bonds half made, tried to climb from 16 of them to saddles, and drove the bonds from 10 other starts, and found 4 paths, repeats included. The choices were of these sorts: over two bonded atoms; over two atoms that aren't bonded. 2 of the lowest paths were then tried in DFT. The record gives one that runs downhill from the gas if there is one, and otherwise the lowest, preferring those without side reactions. Each saddle has a negative curvature in DFT, and was followed down on both sides. A lower path, or another reaction altogether, may exist. Any barrier between the gas and the path's start wasn't searched for in DFT. Beside those counts, a second search from 40 new starts, with another learned potential, offered DFT one further path. The lowest product was also sought by a second search, from new starts.", "zero_point_terms": "They are harmonic, from the vibrations of 8 atoms at and around the reacting bonds, with all the others held. DFT's are from central differences of 0.03 Å, which soften the turning of an X–H, so that a free H₂'s or HF's reads up to about 200i cm⁻¹. "}, "known_errors": ["This sort of step hasn't been checked against measurements. Where 17 saddles from the same search were set against experiments, mostly for small molecules on silicon and metals, r²SCAN+rVV10's energy from the gas was off by 0.38 eV on average (70% of their mean size), and too low in 16. These checks, and any counts of repeated searches, are from calculations in our DFT code, another code. The quickest 26 of 28 steps that were searched afresh in both codes had the same sort of outcome, though in one a search found only a part of the path. Their r²SCAN+rVV10 barriers and other energies differed by a mean 0.018 eV (under 2%), and by at most 0.05 eV but for two reaction energies (0.13 and 0.28 eV), whose searches probably found different products. The other 2 weren't compared.", "In a random 44 steps with a whole barrier, a harder search from another seed moved that by a mean 0.04 eV (3%), and lowered no highest saddle by over 0.05 eV, but in two it found only a barrier 0.3 or 0.5 eV (5 or 48%) higher. Of eight with a partial or stray path, it lowered one by 1.05 eV (75% of those barriers' mean). Of 11 with no barrier, it gave a saddle in one. ", "Energies are electronic ones, extrapolated to no smearing, with no zero-point, thermal or entropy terms and no spin–orbit coupling. They hold for this slab and coverage, and the slab's size wasn't varied for this case.", "A surface that earlier steps prepared may not be in its lowest form. "], "doubts": ["Some of these results are doubtful; see the notes after them."], "reacting_bonds": {"mechanism_searched": "The molecule's Br goes to Al. Its H goes to OH, which leaves as H₂O.", "site_and_mechanism": "over two atoms that aren't bonded", "bonds_to_form": ["Al136–Br143", "O113–H144"], "bonds_to_break": ["Br143–H144"], "bonds_free_to_break_or_stay": ["O113–Al99", "O113–Al109", "O113–Al134"]}, "outcome": "One saddle was found on the path. The step's largest rise is from the adsorbed complex to the products apart.", "values": [{"quantity": "barrier", "definition": "The energy of the saddle less that of the adsorbed complex. The path itself starts 0.20 eV above the latter, and no barrier between those two was calculated.", "eV": {"r²SCAN+rVV10": 0.68, "HSE06-D3(BJ)": 0.72, "rev-vdW-DF2": 0.57, "RPBE": 0.56}, "agreement": "The slab's 3 methods with dispersion span 0.15 eV, or 22% of r²SCAN+rVV10's value.", "zero_point_term_to_add_eV": {"r²SCAN+rVV10": -0.02}}, {"quantity": "saddle's energy from the gas", "definition": "The energy of the saddle less that of the reactants apart. It's negative where the saddle lies below the gas's level.", "eV": {"r²SCAN+rVV10": -0.32, "HSE06-D3(BJ)": -0.3, "rev-vdW-DF2": -0.36, "RPBE": 0.08}, "agreement": "The slab's 3 methods with dispersion agree on the sign, and span 0.06 eV, or 19% of r²SCAN+rVV10's value. RPBE, without dispersion, has the opposite sign to r²SCAN+rVV10.", "zero_point_term_to_add_eV": {"r²SCAN+rVV10": 0.02}}, {"quantity": "reverse barrier", "definition": "The energy of the saddle less that of the path's end.", "eV": {"r²SCAN+rVV10": 0.63, "HSE06-D3(BJ)": 0.67, "rev-vdW-DF2": 0.62, "RPBE": 0.86}, "agreement": "The slab's 3 methods with dispersion span 0.05 eV, or 8% of r²SCAN+rVV10's value.", "zero_point_term_to_add_eV": {"r²SCAN+rVV10": -0.11}}, {"quantity": "largest rise", "definition": "Each method's own largest rise from one state to a later one, between the reactants and the products, among the states that it calculated. In r²SCAN+rVV10 it's from the adsorbed complex to the products apart.", "eV": {"r²SCAN+rVV10": 1.67, "HSE06-D3(BJ)": 1.56, "rev-vdW-DF2": 1.44, "RPBE": 0.64}, "agreement": "The slab's 3 methods with dispersion span 0.23 eV, or 14% of r²SCAN+rVV10's value.", "zero_point_term_to_add_eV": {"r²SCAN+rVV10": -0.01}}, {"quantity": "adsorption energy", "definition": "The energy of the adsorbed complex less that of the reactants apart. It's negative where the gas binds, before it reacts. Only places near the reacting sites were searched.", "eV": {"r²SCAN+rVV10": -0.99, "HSE06-D3(BJ)": -1.02, "rev-vdW-DF2": -0.93, "RPBE": -0.48}, "agreement": "The slab's 3 methods with dispersion agree on the sign, and span 0.09 eV, or 9% of r²SCAN+rVV10's value. RPBE, without dispersion, has the same sign as r²SCAN+rVV10.", "zero_point_term_to_add_eV": {"r²SCAN+rVV10": 0.04}}, {"quantity": "reaction energy", "definition": "The energy of the products apart less that of the reactants apart. It's negative where the step releases energy. The surface after was relaxed from this path's end, and may not be in its lowest form.", "eV": {"r²SCAN+rVV10": 0.68, "HSE06-D3(BJ)": 0.53, "rev-vdW-DF2": 0.47, "RPBE": -0.14}, "agreement": "The slab's 3 methods with dispersion agree on the sign, and span 0.21 eV, or 31% of r²SCAN+rVV10's value. RPBE, without dispersion, has the opposite sign to r²SCAN+rVV10.", "zero_point_term_to_add_eV": {"r²SCAN+rVV10": 0.02}}, {"quantity": "reaction energy before anything leaves", "definition": "The energy of the path's end less that of the reactants apart.", "eV": {"r²SCAN+rVV10": -0.95, "HSE06-D3(BJ)": -0.97, "rev-vdW-DF2": -0.98, "RPBE": -0.78}, "agreement": "The slab's 3 methods with dispersion agree on the sign, and span 0.03 eV, or 3% of r²SCAN+rVV10's value. RPBE, without dispersion, has the same sign as r²SCAN+rVV10.", "zero_point_term_to_add_eV": {"r²SCAN+rVV10": 0.13}}, {"quantity": "desorption energy of what leaves", "definition": "The energy of the products apart less that of the path's end. It includes the surface's relaxation afterwards, and no barrier to it was searched for.", "eV": {"r²SCAN+rVV10": 1.62, "HSE06-D3(BJ)": 1.51, "rev-vdW-DF2": 1.44, "RPBE": 0.64}, "agreement": "The slab's 3 methods with dispersion agree on the sign, and span 0.18 eV, or 11% of r²SCAN+rVV10's value. RPBE, without dispersion, has the same sign as r²SCAN+rVV10.", "zero_point_term_to_add_eV": {"r²SCAN+rVV10": -0.11}}], "rate_constants": {"about": "log₁₀ of rates in s⁻¹ over one saddle at one site, by harmonic transition-state theory. Each takes its method's energies, and r²SCAN+rVV10's quantum vibrations of the atoms that the zero-point terms cover, with those under 50 cm⁻¹ raised to that. The spread is that of the methods with dispersion. It isn't the whole error, since tunnelling, other paths, anharmonic motion and the other atoms' entropy are left out. None is given where a barrier is too low for the theory, or from a molecule that the method binds by under 3kT. They haven't been checked against measurements, and aren't rates of growth or etching.", "tables": [{"of": "From the gas over the saddle. It's for a free site and an ideal gas at 1 Torr, and holds while adsorbed molecules mostly desorb again. None is given where they would mostly fill the site. The products lie above this saddle, so the whole step can be far slower.", "rates": [{"celsius": 600, "log10_per_second": {"r²SCAN+rVV10": 3.9, "HSE06-D3(BJ)": 3.8, "rev-vdW-DF2": 4.2, "RPBE": 1.6}, "spread_in_decades": 0.4}]}, {"of": "From the adsorbed complex over the saddle. The molecule can desorb instead, so this doesn't rank gases by how readily they react. The products lie above this saddle, so the whole step can be far slower.", "rates": [{"celsius": 25, "log10_per_second": {"r²SCAN+rVV10": 1.3, "HSE06-D3(BJ)": 0.6, "rev-vdW-DF2": 3.1, "RPBE": 3.3}, "spread_in_decades": 2.5}, {"celsius": 250, "log10_per_second": {"r²SCAN+rVV10": 6.2, "HSE06-D3(BJ)": 5.8, "rev-vdW-DF2": 7.2, "RPBE": 7.3}, "spread_in_decades": 1.4}, {"celsius": 600, "log10_per_second": {"r²SCAN+rVV10": 8.8, "HSE06-D3(BJ)": 8.5, "rev-vdW-DF2": 9.4, "RPBE": 9.4}, "spread_in_decades": 0.9}]}, {"of": "Backwards from the path's end over the saddle. The molecule can desorb instead, so this doesn't rank gases by how readily they react.", "rates": [{"celsius": 25, "log10_per_second": {"r²SCAN+rVV10": 3.6, "HSE06-D3(BJ)": 2.9, "rev-vdW-DF2": 3.8, "RPBE": -0.3}, "spread_in_decades": 0.9}, {"celsius": 250, "log10_per_second": {"r²SCAN+rVV10": 7.5, "HSE06-D3(BJ)": 7.1, "rev-vdW-DF2": 7.6, "RPBE": 5.2}, "spread_in_decades": 0.5}, {"celsius": 600, "log10_per_second": {"r²SCAN+rVV10": 9.5, "HSE06-D3(BJ)": 9.3, "rev-vdW-DF2": 9.6, "RPBE": 8.2}, "spread_in_decades": 0.3}]}]}, "notes": ["A separate search over sites and conformers found no product of this equation alone that lies more than 0.05 eV below this path's."], "states": {"about": "All of these are r²SCAN+rVV10's, unless a key names another method. An atom's number is its place in the cell, and a bonded neighbour is any atom within about 1.3 times the sum of the covalent radii, which at a saddle can be a mere contact. Energies count from the surface before the step, with any arriving gas far away. An imaginary wavenumber is from DFT's curvature along a direction that the optimiser's model gave, so its size is roughly a lower limit. Stiff vibrations are the harmonic ones above 1300 cm⁻¹, of the atoms around the reacting bonds alone. A slab's gap and edges are those of the whole thin slab at its k-points, surface states and underside included, so they aren't the material's own. Where a molecule has no bound empty level, its LUMO is a state of its box. The dipole is the whole cell's, and is positive where its positive end is on top. Bader's charges are from VASP's smooth valence density, in basins that critic2 found, and in tests lay up to 0.23 e from those of our DFT code (about 6% of Si's, and 10% of H's). ", "in_order": [{"state": "the surface before the step", "is": "a minimum", "lengths_Å": {"O113–Al99": 2.08, "O113–Al109": 1.9, "O113–Al134": 1.87}, "stiff_vibrations_per_cm": [3655], "bonded_neighbours_Å": {"Al109": "O128 1.79, O123 1.79, O93 1.90, O113 1.90, O88 1.92, O80 1.96", "O113": "H142 0.97, Al134 1.87, Al109 1.90, Al99 2.08", "Al134": "O121 1.72, O132 1.72, O113 1.87, Br141 2.28"}, "bader_charges_e": {"Al99": 2.51, "Al109": 2.5, "O113": -1.52, "Al134": 2.45, "Al136": 2.45}, "gap_eV": {"r²SCAN+rVV10": 5.0, "HSE06-D3(BJ)": 5.66}, "band_edges_from_the_vacuum_eV": {"r²SCAN+rVV10": {"highest_filled": -6.95, "lowest_empty": -1.95}, "HSE06-D3(BJ)": {"highest_filled": -7.54, "lowest_empty": -1.88}}, "dipole_e_Å": -0.51}, {"state": "the arriving gas", "is": "a molecule of HBr", "lengths_Å": {"Br143–H144": 1.42}, "stiff_vibrations_per_cm": [2650], "bonded_neighbours_Å": {"Br143": "H144 1.42", "H144": "Br143 1.42"}, "bader_charges_e": {"Br143": -0.13, "H144": 0.13}, "homo_lumo_gap_eV": {"r²SCAN+rVV10": 6.77, "HSE06-D3(BJ)": 7.31}}, {"state": "the adsorbed complex", "is": "a minimum off the path, the lowest that was found with the gas whole, which may lie at another site", "energy_eV": -0.99, "lengths_Å": {"Br143–H144": 1.52, "Br143–Al137": 2.52, "H144–Br141": 2.14}, "stiff_vibrations_per_cm": [1706, 3623], "bonded_neighbours_Å": {"Al137": "O124 1.71, O128 1.72, O116 1.72, Br143 2.52", "Br141": "Al134 2.35", "Br143": "H144 1.52, Al137 2.52", "H144": "Br143 1.52"}, "bader_charges_e": {"Al137": 2.46, "Br141": -0.71, "Br143": -0.35, "H144": 0.28, "sum over the atoms from the gas": -0.07}, "gap_eV": {"r²SCAN+rVV10": 5.22, "HSE06-D3(BJ)": 6.06}, "dipole_e_Å": -0.25, "other_bonds_since_the_reactants": "Al137–Br143 formed"}, {"state": "the path's start", "is": "a minimum", "energy_eV": -0.8, "lengths_Å": {"Al136–Br143": 2.58, "O113–H144": 2.97, "Br143–H144": 1.53, "O113–Al99": 2.05, "O113–Al109": 1.89, "O113–Al134": 1.84}}, {"state": "the saddle", "is": "a saddle", "energy_eV": -0.32, "lengths_Å": {"Al136–Br143": 2.54, "O113–H144": 1.67, "Br143–H144": 1.52, "O113–Al99": 2.58, "O113–Al109": 2.03, "O113–Al134": 1.88}, "angles_deg": {"H144–Br143–Al136": 76, "Br143–H144–O113": 158, "Al99–O113–H144": 118, "Al109–O113–H144": 103, "Al134–O113–H144": 115}, "stiff_vibrations_per_cm": [1682, 3208], "bonded_neighbours_Å": {"Al109": "O123 1.77, O128 1.79, O93 1.89, O80 1.95, O88 1.96, O113 2.03", "O113": "H142 0.99, Al134 1.88, Al109 2.03", "Al134": "O121 1.71, O132 1.73, O113 1.88, Br141 2.28", "Br143": "H144 1.52, Al136 2.54", "H144": "Br143 1.52"}, "bader_charges_e": {"Al99": 2.5, "Al109": 2.5, "O113": -1.5, "Al134": 2.45, "Al136": 2.45, "Br143": -0.36, "H144": 0.33}, "gap_eV": {"r²SCAN+rVV10": 5.01, "HSE06-D3(BJ)": 5.68}, "dipole_e_Å": -0.41}, {"state": "the path's end", "is": "a minimum", "energy_eV": -0.95, "lengths_Å": {"Al136–Br143": 2.32, "O113–H144": 0.99, "Br143–H144": 2.52, "O113–Al99": 2.84, "O113–Al109": 2.65, "O113–Al134": 1.93}, "stiff_vibrations_per_cm": [1596, 2580, 3386], "bonded_neighbours_Å": {"Al109": "O123 1.75, O128 1.79, O88 1.85, O93 1.87, O80 1.93", "O113": "H144 0.99, H142 1.03, Al134 1.93", "Al134": "O121 1.72, O132 1.72, O113 1.93, Br141 2.26", "Br143": "Al136 2.32", "H144": "O113 0.99"}, "bader_charges_e": {"Al99": 2.5, "Al109": 2.49, "O113": -1.45, "Al134": 2.45, "Al136": 2.45, "Br143": -0.79, "H144": 0.68}, "gap_eV": {"r²SCAN+rVV10": 4.84, "HSE06-D3(BJ)": 5.49}, "dipole_e_Å": -0.81, "other_bonds_since_the_reactants": "Al73–Al136 parted"}, {"state": "the surface after the step", "is": "a minimum", "lengths_Å": {"Al136–Br143": 2.28}, "bonded_neighbours_Å": {"Al109": "O123 1.75, O128 1.79, O88 1.82, O93 1.88, O80 1.91", "Al134": "O132 1.72, O121 1.74, O118 1.90, Br141 2.24", "Br143": "Al136 2.28"}, "bader_charges_e": {"Al99": 2.5, "Al109": 2.48, "Al134": 2.44, "Al136": 2.45, "Br143": -0.81}, "gap_eV": {"r²SCAN+rVV10": 4.21, "HSE06-D3(BJ)": 4.9}, "band_edges_from_the_vacuum_eV": {"r²SCAN+rVV10": {"highest_filled": -6.89, "lowest_empty": -2.69}, "HSE06-D3(BJ)": {"highest_filled": -7.44, "lowest_empty": -2.53}}, "dipole_e_Å": -0.98, "other_bonds_since_the_reactants": "O118–Al134 formed, and Al73–Al136 parted"}, {"state": "the leaving gas", "is": "a molecule of H₂O", "lengths_Å": {"O113–H144": 0.96}, "stiff_vibrations_per_cm": [1636, 3782, 3885], "bonded_neighbours_Å": {"O113": "H144 0.96, H142 0.96", "H144": "O113 0.96"}, "bader_charges_e": {"O113": -1.24, "H144": 0.62}, "homo_lumo_gap_eV": {"r²SCAN+rVV10": 7.2, "HSE06-D3(BJ)": 7.96}}]}, "structures": {"about": "Positions in Å of the reacting groups and the atoms that hold them, with the vacuum along +z. The minima and saddles are r²SCAN+rVV10's. The slab is periodic in its plane, so two bonded atoms may be printed a cell apart."}, "notes_on_the_results": {"doubts": ["In the adsorbed complex, from which the barrier counts, the gas is bonded to Al137 and not to the reacting site. It binds there by 0.99 eV in r²SCAN+rVV10, so much of that value may be its release, and not the reaction's own barrier."]}, "run_times": ["search for the lowest product with the learned potential PET-MAD and D3(BJ), 2 runs (142 to 144 atoms): 350 to 530 s each on 16 vCPUs (AMD EPYC).", "r²SCAN+rVV10 relaxation in VASP, with the learned potential PET-MAD choosing the steps, 3 runs (140 to 142 atoms): 539 to 1,737 s each on 16 vCPUs (AMD EPYC).", "r²SCAN+rVV10 single point in VASP, after a rough start in RPBE, 15 runs (140 to 144 atoms): 256 to 456 s each on 32 vCPUs (AMD EPYC, Intel Xeon).", "r²SCAN+rVV10 relaxation of a molecule in VASP, with the learned potential PET-MAD choosing the steps, 2 runs (2 to 3 atoms): 61 to 131 s each on 8 vCPUs (AMD EPYC).", "r²SCAN+rVV10 single point of a molecule in VASP, after a rough start in RPBE, 2 runs (2 to 3 atoms): 75 to 95 s each on 8 vCPUs (AMD EPYC, Intel Xeon).", "relaxations with the learned potential PET-MAD and D3(BJ), 2 runs (141 to 142 atoms): 208 to 235 s each on 8 vCPUs (AMD EPYC, Intel Xeon).", "search for the step's paths with the learned potential PET-MAD and D3(BJ) (144 atoms): 4,350 s on 16 vCPUs (AMD EPYC).", "starts for a second search with the learned potential PET-MAD and D3(BJ) (144 atoms): 334 s on 8 vCPUs (AMD EPYC).", "searches for saddles and their ends with a learned potential, and not DFT (144 atoms): 90 s on one shared H100.", "single points on a second search's paths with the learned potential PET-MAD and D3(BJ) (144 atoms): 108 s on 4 vCPUs (AMD EPYC).", "r²SCAN+rVV10 relaxation in VASP, with the learned potential PET-MAD choosing the steps, 9 runs (141 to 144 atoms): 201 to 969 s each on 32 vCPUs (AMD EPYC, Intel Xeon).", "r²SCAN+rVV10 search for saddles and their ends in VASP, with the learned potential PET-MAD choosing the steps (144 atoms): 7,393 s on 32 vCPUs (Intel Xeon).", "first guesses at the step's saddles with the learned potential PET-MAD and D3(BJ) (144 atoms): 653 s on 16 vCPUs (AMD EPYC).", "relaxations with a learned potential, and not DFT (141 atoms): 25 s on one shared H100.", "checks of the proposed structures with the learned potential PET-MAD and D3(BJ) (144 atoms): 55 s on 8 vCPUs (Intel Xeon).", "rev-vdW-DF2 single point of a molecule in VASP, after a rough start in RPBE, 2 runs (2 to 3 atoms): 32 s each on 8 vCPUs (AMD EPYC).", "RPBE single point of a molecule in VASP, after a rough start in RPBE, 2 runs (2 to 3 atoms): 15 to 16 s each on 8 vCPUs (AMD EPYC).", "HSE06-D3(BJ) single point of a molecule in VASP, after a rough start in RPBE, 2 runs (2 to 3 atoms): 23 to 26 s each on 8 vCPUs (AMD EPYC, Intel Xeon).", "rev-vdW-DF2 single point in VASP, after a rough start in RPBE, 5 runs (141 to 144 atoms): 256 to 398 s each on 16 vCPUs (AMD EPYC, Intel Xeon).", "RPBE single point in VASP, after a rough start in RPBE, 5 runs (141 to 144 atoms): 231 to 292 s each on 16 vCPUs (AMD EPYC).", "HSE06-D3(BJ) single point in VASP, after a rough start in RPBE, 5 runs (141 to 144 atoms): 430 to 555 s each on 32 vCPUs (AMD EPYC, Intel Xeon).", "r²SCAN+rVV10 force constants by finite differences in VASP, 5 runs (141 to 144 atoms): 2,420 to 5,537 s each on 32 vCPUs (AMD EPYC).", "r²SCAN+rVV10 force constants by finite differences in VASP, 2 runs (2 to 3 atoms): 238 to 445 s each on 8 vCPUs (AMD EPYC, Intel Xeon)."]}